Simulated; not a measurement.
{"formula": "CaAg2MgCl6", "space_group": "R3", "property": "refractive index and optical absorption", "method": {"name": "r²SCAN by independent particles, moved to HSE06's gap, without excitons, local fields, phonons or spin–orbit coupling", "program": "dft", "known_error": "In our tests on 54 crystals with direct gaps over 1.2 eV, it missed the refractive index measured below the gap by 3% on average, while Abbe numbers were about a quarter too high, and absorption near the edge was often only half the measured."}, "notes": ["The onsets rest on HSE06's gap, which is too narrow in such halides, and leave out excitons, which lower a real edge and so take back part of that error. In our tests on five, that gap lay from 1.5 eV under the measured edge of absorption to 0.3 above it.", "The remaining notes are on the crystal's structure and ground state.", "r²SCAN puts Cu's and Ag's filled d levels too high, so such a compound's gap is typically 1 to 2 eV too narrow, and can close."], "caution": "Some of these results are doubtful; see the notes after them.", "values": {"refractive_index_at_long_wavelengths": 1.79, "electronic_permittivity": 3.21, "refractive_index_at_589_nm": 1.82, "refractive_index_at_589_nm_by_polarisation": {"across c": 1.83, "along c": 1.8}, "birefringence_at_long_wavelengths": 0.025, "birefringence_at_589_nm": 0.027, "abbe_number": 40, "onset_of_direct_absorption_at_1_per_μm_eV": 5.14, "onset_above_band_gap_eV": 0.71, "onset_of_direct_absorption_at_10_per_μm_eV": 5.96, "direct_absorption_at_589_nm_per_μm": 0, "efficiency_of_an_ideal_solar_cell_0.5_μm_thick_by_direct_absorption_percent": 0.0}, "structure": {"cell": {"a": 6.759, "c": 18.026}, "sites": [["Ag", "3a", 0, 0, 0], ["Ag", "3a", 0, 0, 0.4943], ["Ca", "3a", 0, 0, 0.2041], ["Mg", "3a", 0, 0, 0.7022], ["Cl", "9b", 0.0066, 0.3709, 0.4441], ["Cl", "9b", 0.0459, 0.6838, 0.2834]], "relaxed_in": "r²SCAN", "starting_structure": "a calculated one from the Alexandria database"}, "ground_state": {"method": "r²SCAN", "program": "dft", "energy_above_hull_meV_per_atom": 21, "magnetic_order": "none"}, "notes_on_the_results": {"notes": ["Every transition is moved up by 0.96 eV, which makes the least direct gap 4.44 eV, as in HSE06. That is also its band gap.", "The transition across r²SCAN's least direct gap, at Γ, is forbidden or nearly so: its Kane energy 2|p|²/m is under 0.01 eV. The first transition at that point whose mean Kane energy is 1 eV or more lies 0.88 eV higher.", "Direct absorption that is under 1 per μm, but can still matter in a thick piece, begins at the least direct gap of 4.44 eV.", "Some polarisation reaches 1 per μm at 5.10 eV, and at 5.21 eV all of them do, a spread of 0.11 eV. By axis, it is first reached at 5.10 eV across c and 5.21 eV along c.", "Up to 11 eV, the mean ε₂, smoothed by 0.1 eV, has peaks of 2.0 at 6.9 eV, 4.1 at 8.5 eV and 4.8 at 10.3 eV.", "Spin–orbit coupling, which is left out, narrows the band gap by 0.07 eV, and may move the onsets by as much."]}, "run_times": {"this_property": ["HSE06 single point with band energies (10 atoms, 25 k-points, bands at 3 k-points): 10 s on 16 vCPUs (AMD EPYC).", "r²SCAN single point with independent-particle optics (10 atoms, 4×4×4 k-mesh, 100 bands, k·p interpolation between the k-points): 52 s on 4 vCPUs (Intel Xeon).", "r²SCAN single point with independent-particle optics (10 atoms, 4×4×4 k-mesh, 1 k-point for the optics, 26 empty bands): 21 s on 4 vCPUs (Intel Xeon).", "Together these used 7.5 vCPU-minutes."]}}